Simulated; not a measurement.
{"formula": "La4Pd12Ge", "space_group": "Im-3m", "property": "relaxed structure and formation energy", "method": {"name": "r²SCAN", "program": "dft", "known_error": "On alloys and other crystals with few anions or none in our tests, it missed measured formation enthalpies by 0.05 eV per atom and volumes by 1.5% on average. Its competing phases and elements may have used any of our builds. Put on one zero, their energies agreed within 0.13 meV per atom in nine of ten, but about one magnetic run in fifty ended in another state."}, "notes": ["A learned potential took the relaxation's first steps, and DFT finished it. No distortion of lower symmetry was looked for, except any that an order of spins or orbitals brings, so the crystal may be unstable against one.", "The hull is built from a list of measured and predicted phases of these elements, in the same method. Most of those were relaxed by a learned potential and then loosely by DFT, which in a few left the potential's cell as it was.", "In our tests the cohesive energies of 22 transition metals missed by 0.4 eV per atom on average, and a compound carries its elements' errors in proportion.", "The states at the Fermi level are averaged over about 0.1 eV.", "A label such as Pd1 counts that element's sites, in the structure's order.", "The formation energy is relative to double hcp La, fcc Pd (ferromagnetic in r²SCAN, unlike the real metal; the moments lower that metal by about 10 meV per Pd atom) and diamond Ge.", "Our list of phases has no other structure of this formula, so none was compared."], "values": {"formation_energy_eV_per_atom": -0.857, "energy_above_hull_meV_per_atom": 0, "cohesive_energy_eV_per_atom": 4.9, "band_gap_eV": 0.0, "states_at_fermi_level_per_eV_per_atom": 0.27, "unenhanced_sommerfeld_coefficient_mJ_per_K2_per_mol_of_atoms": 0.63, "density_g_per_cm3": 9.93, "volume_Å3_per_atom": 18.75, "magnetic_order": "none", "dimensions_of_bonding": 3, "is_polar": false, "nearest_neighbours_Å": {"Pd–Ge": 2.49, "Pd–Pd": 2.81, "La–Pd": 3.04}, "neighbours": {"La": "12 Pd (6 at 3.04 and 6 at 3.06 Å) [cuboctahedron]", "Pd1": "8 Pd (4 at 2.81 and 4 at 3.04 Å) and 4 La at 3.04 Å [cuboctahedron]", "Pd2": "1 Ge at 2.49 Å, 4 Pd at 2.81 Å and 4 La at 3.06 Å", "Ge": "6 Pd at 2.49 Å [octahedron]"}, "shortest_distances_of_other_pairs_Å": {"La–Ge": 3.73}, "lowest_mixture_of_other_formulas": [{"formula": "La2Pd6Ge", "space_group": "R-3m", "share_of_atoms": 0.529, "formation_energy_eV_per_atom": -0.85, "structure_is_by_analogy": true}, {"formula": "LaPd3", "space_group": "Pm-3m", "share_of_atoms": 0.471, "formation_energy_eV_per_atom": -0.82, "structure_is_from": "the Materials Project"}], "energy_above_that_mixture_meV_per_atom": -21}, "structure": {"cell": {"a": 8.606}, "sites": [["La", "8c", 0.25, 0.25, 0.25], ["Pd", "12d", 0.25, 0, 0.5], ["Pd", "12e", 0.2893, 0, 0], ["Ge", "2a", 0, 0, 0]], "relaxed_in": "r²SCAN", "before_relaxation": {"source": "a guess, made by putting other elements into another crystal's structure, and relaxing or resizing it with learned potentials", "space_group": "Im-3m", "cell": {"a": 8.624}, "sites": [["La", "8c", 0.25, 0.25, 0.25], ["Pd", "12d", 0.25, 0, 0.5], ["Pd", "12e", 0.2881, 0, 0], ["Ge", "2a", 0, 0, 0]]}}, "notes_on_the_results": {"notes": ["The relaxed crystal is itself among the listed phases, one built by analogy with a form of La₄Pd₁₂Sn.", "No lower state came from starting with parallel spins."]}, "run_times": {"relaxation_and_ground_state": ["The learned potential PET-MAD, first guess at the structure, which DFT may not use (17 atoms): 10 s on 4 vCPUs (Intel Xeon).", "r²SCAN single point, 5 runs (17 atoms): from 10 s (5×5×5 k-mesh, light settings) to 22 s (7×7×7 k-mesh) on 4 vCPUs (AMD EPYC), summing to 80 s.", "r²SCAN relaxation (17 atoms, 5×5×5 k-mesh, 4 steps): 9 s on 16 vCPUs (AMD EPYC).", "r²SCAN single point with band energies (17 atoms, 6×6×6 k-mesh, bands at 47 k-points): 13 s on 16 vCPUs (AMD EPYC).", "Together these used 12 vCPU-minutes."]}}